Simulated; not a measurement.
{"formula": "BiScO3", "space_group": "C2/c", "property": "point defect", "of": {"defect": "Cr on Sc's site", "site": ["Sc", "4c", 0.25, 0.25, 0]}, "method": {"name": "r²SCAN supercell at one k-point, searched from several starting structures in PBEsol, corrected for its size, and set against HSE06's band edges", "program": "VASP 6.6.1, with our DFT code for the band edges and the permittivity, and pydefect 0.10.1 for the correction", "known_error": "Twenty-nine levels of Ti to Cu, nearly all in tetrahedral semiconductors, were 0.2 eV from measured ones on average, but both in gaps of over 3.5 eV were 0.8 too high; formation energies were 0.5 eV off for Schottky and Frenkel pairs, nearly all in halides, and a like calculation of neutral oxygen vacancies was 0.8 eV off."}, "notes": ["The band edges are HSE06's, by our DFT code, 3.9 eV apart. Aligned by the mean electrostatic potential, HSE06's valence-band top lies 0.48 eV below r²SCAN's, and its conduction-band bottom 0.19 eV above r²SCAN's, whose gap is 3.21 eV with the supercell's settings. These values leave out spin–orbit coupling, which narrows the ground state's gap by 0.28 eV. Unless it is said below, a deep level stays put while those edges move, so its depth changes by that edge's shift.", "Only the nearest neighbours are listed, so longer bonds may be left out.", "The remaining notes are on the crystal's structure and ground state.", "With spin–orbit coupling a gap in r²SCAN is usually too narrow, so it needn't be nearer the real one than the gap without."], "caution": "Some of these results are doubtful; see the notes after them.", "structure": {"cell": {"a": 9.889, "b": 5.834, "c": 10.063, "beta": 108.47}, "sites": [["Bi", "8f", 0.1354, 0.1826, 0.6337], ["Sc", "4c", 0.25, 0.25, 0], ["Sc", "4e", 0, 0.2479, 0.25], ["O", "8f", 0.0809, 0.182, 0.082], ["O", "8f", 0.1474, 0.0317, 0.8344], ["O", "8f", 0.1602, 0.4642, 0.3673]], "relaxed_in": "r²SCAN", "starting_structure": "a calculated one from the Materials Project"}, "values": {"stable_charges": null, "transition_levels": null, "formation_energy_with_fermi_level_at_valence_band_top_eV": null, "formation_energy_with_fermi_level_in_mid_gap_eV": null}, "ground_state": {"method": "r²SCAN", "program": "our DFT code", "energy_above_hull_meV_per_atom": 25, "magnetic_order": "none"}, "notes_on_the_results": {"notes": ["Charges from +4 to −3 were calculated, in a supercell of 60 atoms whose images lie 9.9 Å apart. There, at one mean-value k-point, away from Γ, VASP relaxed 43 defect structures with PBEsol, and then, with r²SCAN, the best at each charge that the defect held. A relaxation stops, often at its first step in the second functional, once it is predicted to gain under 4 meV more in the first or 8 meV in the second, and that gain is counted. One that runs out of steps may have up to 50 meV left. The size correction (after Kumagai and Oba) uses a static permittivity of 22 to 55 by axis. Of two sites it is on the one that is lowest at a charge of +3, by 0.40 eV in PBEsol. Its other charges were started only there, and on another site its levels may differ.", "The defect's levels aren't settled, since at a charge of −3 the whole cell rearranged. Started from the same rearrangement, the perfect supercell gains nothing that matters in PBEsol, so the rearrangement is the defect's own, and reaches too far for this cell.", "The study goes on without counting those runs of the defect, so none of the numbers below is settled. As the Fermi level rises through the gap, the defect's charge goes from +4 to +3, then +2, then +1, then 0, then −2. (+4/+3) lies 0.57 eV above the valence-band top and 3.32 eV below the conduction-band bottom. (+3/+2) lies 0.94 eV above the valence-band top and 2.95 eV below the conduction-band bottom. (+2/+1) lies 1.23 eV above the valence-band top and 2.66 eV below the conduction-band bottom. (+1/0) lies 1.51 eV above the valence-band top and 2.38 eV below the conduction-band bottom. (0/−2) lies 3.68 eV above the valence-band top and 0.21 eV below the conduction-band bottom. It takes more than one electron at once (negative U), and there the charge −1 lies 0.18 eV higher.", "At a charge of +3, it has 6 O at 1.71 to 2.23 Å, where Sc had 6 O at 2.09 to 2.15 Å, and lies 0.3 Å off the site. At a charge of +2, with one unpaired electron and 75% of the atoms' spin on one Cr, it has 6 O at 1.74 to 2.06 Å, where Sc had 6 O at 2.09 to 2.15 Å. At a charge of +4, with one unpaired electron and 65% of the atoms' spin on three O, it has 6 O at 1.71 to 2.25 Å, where Sc had 6 O at 2.09 to 2.15 Å, and lies 0.3 Å off the site. At a charge of +1, with two unpaired electrons and 89% of the atoms' spin on one Cr, it has 6 O at 1.88 to 2.01 Å, where Sc had 6 O at 2.09 to 2.15 Å. At a charge of 0, with three unpaired electrons and 97% of the atoms' spin on one Cr, it has 6 O at 2.01 to 2.05 Å, where Sc had 6 O at 2.09 to 2.15 Å.", "Formation energy, not settled: 0.12 eV with the Fermi level in mid-gap (−4.13 eV at the valence-band top and −0.31 eV at the conduction-band bottom), under the conditions of growth that favour the defect most, with chemical potentials, counted from the elements at 0 K, of −3.83 eV for Cr and −7.33 eV for Sc, in equilibrium with solid Bi₂O₃ from the Materials Project and solid Sc₃CrO₆ from Alexandria. Where the energy is below zero, the defect would form until it had moved the Fermi level. These energies put the crystal 25 meV per atom above its competing phases of other formulas, which is within the functional's error, so it is taken as level with them, which narrows the chemical potentials' range or fixes them.", "At a charge of +1 the defect can capture an electron from the conduction-band bottom, which frees 2.38 eV. Its luminescence isn't settled, since its levels aren't, so these numbers are only for information. The atoms then move, by 1.9 amu^½ Å in mass-weighted distance, and give 0.84 eV to phonons, so the emission peaks at 1.53 eV. Of that relaxation, 0.31 eV is the correction for the cell's size, mostly for the ions' polarisation beyond it. The motion and its forces are only those within the cell. By the forces that set off that motion, the phonons' mean energy is 69 meV, and so the Huang–Rhys factor is 12. That makes the band 0.57 eV wide at half its height in the cold, and 0.61 eV at 300 K. The two states' parabolas cross 0.70 eV up, which is the classical barrier to capture without light. Any error in HSE06's gap passes into these energies.", "At a charge of +1, −1 and −3 at least one starting structure didn't settle, or rearranged the whole cell, and is left out. Where Cr has a partly filled d or f shell, its levels are less sure, since r²SCAN misplaces such a shell. That near the conduction-band bottom, and at so high a charge, (0/−2) may not lie in the gap at all, given the error of the correction for the cell's size.", "These further numbers aren't settled. Another state at a charge of −3 isn't counted, since the whole cell rearranged. If it is counted, then by r²SCAN's own states, at +4, +3, +2, +1, 0, −1, −2 and −3, the uncounted state at a charge of −3 misses being stable by 0.40 eV.", "The remaining notes are on the crystal's structure and ground state.", "The crystal's relaxation began in space group Cc with 20 atoms in the primitive cell, and ended within 0.03 Å of the higher symmetry of space group C2/c.", "Without spin–orbit coupling, a wide gap in r²SCAN of an oxide of Bi is typically within about 10% of the measured edge of absorption."]}, "run_times": {"this_property": ["Our DFT code, r²SCAN single point (20 atoms, 32 k-points): 11 s on 4 vCPUs (AMD EPYC).", "Our DFT code, r²SCAN single point (20 atoms, 192 k-points): 18 s on 16 vCPUs (AMD EPYC).", "Our DFT code, HSE06 single point with band energies (20 atoms, 24 k-points, bands at 1 k-point): 76 s on 16 vCPUs (AMD EPYC).", "Our DFT code, r²SCAN single point with band energies (20 atoms, 64 k-points, bands at 4 k-points): 17 s on 4 vCPUs (AMD EPYC).", "Our DFT code, r²SCAN DFPT Γ-point phonons, permittivity and Born charges with their ground state (20 atoms, 32 k-points, further k-points of its own for the field's response): 2.5 min on 4 vCPUs (AMD EPYC 9R45).", "Our DFT code, r²SCAN DFPT Γ-point phonons with their ground state (20 atoms, 147 k-points): 7 s on one H100 GPU.", "pydefect, finite-size charge corrections, 46 runs: 2 to 3 s each on 4 vCPUs, summing to 1.9 min.", "Its runs, timed or not, include those on the perfect crystal, and any on an element, but not those behind its hull of competing phases."]}}